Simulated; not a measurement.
{"formula": "Sc6NiRu5", "space_group": "Immm", "property": "relaxed structure and formation energy", "method": {"name": "r²SCAN", "program": "dft", "known_error": "On alloys and other crystals with few anions or none in our tests, it missed measured formation enthalpies by 0.05 eV per atom and volumes by 1.5% on average. Its competing phases and elements may have used any of our builds. Put on one zero, their energies agreed within 0.13 meV per atom in nine of ten, but about one magnetic run in fifty ended in another state."}, "notes": ["A learned potential took the relaxation's first steps, and DFT finished it. No distortion of lower symmetry was looked for, except any that an order of spins or orbitals brings, so the crystal may be unstable against one.", "The hull is built from a list of measured and predicted phases of these elements, in the same method. Most of those were relaxed by a learned potential and then loosely by DFT, which in a few left the potential's cell as it was.", "In our tests the cohesive energies of 22 transition metals missed by 0.4 eV per atom on average, and a compound carries its elements' errors in proportion.", "The states at the Fermi level are averaged over about 0.1 eV.", "A label such as Sc1 counts that element's sites, in the structure's order.", "The formation energy is relative to hcp Sc (ferromagnetic in r²SCAN, unlike the real metal; the moments lower that metal by about 40 meV per Sc atom), ferromagnetic fcc Ni and hcp Ru.", "Our list of phases has no other structure of this formula, so none was compared."], "structure": {"cell": {"a": 4.505, "b": 6.379, "c": 13.494}, "sites": [["Sc", "4g", 0, 0.253, 0], ["Sc", "8l", 0, 0.2482, 0.3323], ["Ni", "2b", 0, 0.5, 0.5], ["Ru", "2c", 0.5, 0.5, 0], ["Ru", "4i", 0, 0, 0.164], ["Ru", "4j", 0.5, 0, 0.3334]], "relaxed_in": "r²SCAN", "before_relaxation": {"source": "a calculated one from the Alexandria database", "space_group": "Immm", "cell": {"a": 4.539, "b": 6.419, "c": 13.601}, "sites": [["Sc", "4g", 0, 0.2529, 0], ["Sc", "8l", 0, 0.2483, 0.3318], ["Ni", "2b", 0, 0.5, 0.5], ["Ru", "2c", 0.5, 0.5, 0], ["Ru", "4i", 0, 0, 0.1642], ["Ru", "4j", 0.5, 0, 0.3336]]}}, "values": {"formation_energy_eV_per_atom": -0.581, "energy_above_hull_meV_per_atom": 0, "cohesive_energy_eV_per_atom": 5.61, "band_gap_eV": 0.0, "states_at_fermi_level_per_eV_per_atom": 0.54, "unenhanced_sommerfeld_coefficient_mJ_per_K2_per_mol_of_atoms": 1.28, "density_g_per_cm3": 7.14, "volume_Å3_per_atom": 16.16, "magnetic_order": "none", "dimensions_of_bonding": 3, "is_polar": false, "nearest_neighbours_Å": {"Sc–Ru": 2.74, "Sc–Ni": 2.77}, "neighbours": {"Sc1": "6 Ru (2 at 2.74 and 4 at 2.75 Å), 2 Ni at 2.77 Å and 6 Sc (1 at 3.15, 4 at 3.19 and 1 at 3.23 Å)", "Sc2": "7 Ru (3 at 2.75, 1 at 2.76 and 3 at 2.77 Å), 1 Ni at 2.78 Å and 6 Sc at 3.16 to 3.21 Å", "Ni": "8 Sc (4 at 2.77 and 4 at 2.78 Å) and 6 Ru (4 at 3.16 and 2 at 3.19 Å)", "Ru1": "8 Sc (4 at 2.75 and 4 at 2.76 Å), 4 Ru at 3.18 Å and 2 Ni at 3.19 Å", "Ru2": "8 Sc (2 at 2.74 and 6 at 2.77 Å), 2 Ni at 3.16 Å and 4 Ru (2 at 3.19 and 2 at 3.21 Å)", "Ru3": "8 Sc at 2.75 Å and 6 Ru (2 at 3.18, 2 at 3.19 and 2 at 3.21 Å)"}, "lowest_mixture_of_other_formulas": [{"formula": "Sc4NiRu3", "space_group": "P4/mmm", "share_of_atoms": 0.667, "formation_energy_eV_per_atom": -0.587, "structure_is_from": "Alexandria"}, {"formula": "ScRu", "space_group": "Pm-3m", "share_of_atoms": 0.333, "formation_energy_eV_per_atom": -0.559, "structure_is_from": "the Materials Project"}], "energy_above_that_mixture_meV_per_atom": -3}, "notes_on_the_results": {"notes": ["The relaxed crystal is itself among the listed phases, one from Alexandria.", "No lower state came from starting with parallel spins."]}, "run_times": {"relaxation_and_ground_state": ["The learned potential PET-OMat, first guess at the structure, which DFT may not use (12 atoms): 17 s on 4 vCPUs (Intel Xeon).", "r²SCAN single point, 4 runs (12 atoms): from 11 s (160 k-points, light settings) to 21 s (160 k-points, spin-polarised, light settings) on 4 vCPUs (AMD EPYC), summing to 65 s.", "r²SCAN single point (12 atoms, 480 k-points): 23 s on 16 vCPUs (AMD EPYC).", "r²SCAN relaxation, 2 runs (12 atoms, 4 steps): 10 s (192 k-points) and 18 s (480 k-points) on 16 vCPUs (AMD EPYC).", "r²SCAN single point with band energies (12 atoms, 240 k-points, bands at 220 k-points): 16 s on 16 vCPUs (AMD EPYC).", "Together these used 23 vCPU-minutes."]}}